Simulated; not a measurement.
{"formula": "La3Si3Cl2", "space_group": "C2/m", "property": "surface energy and work function", "of": {"face": "(5 1 -2)", "termination": "Cl (out of SiCl), with Si (out of SiCl) at 1.40 Å and La2Si2Cl at 1.69 Å beneath it as cut"}, "method": {"name": "r²SCAN+rVV10 on a slab", "program": "dft", "known_error": "In our r²SCAN tests, work functions were 0.2 eV too low on average and up to 0.7 (37 faces of 16 crystals), and five elements' mean surface energies within 21% of measurement; compounds' are untested."}, "notes": ["The surface stress is rough: in our test on one face of a metal, it went from 0.8 to 1.9 N/m with the mesh and the thickness.", "The cut isn't flat, but goes round some atoms.", "The cut breaks 11.3 La–Si (3.06 to 3.31 Å), 6.3 La–Cl (3.02 to 3.16 Å), 2.5 La–La (3.95 to 3.97 Å) and 1.3 Si–Si (2.40 Å) bonds per nm², for the two new faces together.", "The slab is bare and stoichiometric. A learned potential (PET-OMat) chose its cut and starting positions, from which r²SCAN+rVV10 relaxed it. A reconstruction may have been missed, and no other thickness was tried."], "caution": "Some of these results are doubtful; see the notes after them.", "structure": {"cell": {"a": 18.078, "b": 4.248, "c": 10.621, "beta": 97.96}, "sites": [["La", "4i", 0.0359, 0, 0.3305], ["La", "4i", 0.1167, 0, 0.9908], ["La", "4i", 0.1806, 0, 0.6483], ["Si", "4i", 0.4116, 0, 0.2229], ["Si", "4i", 0.4356, 0, 0.4491], ["Si", "4i", 0.4814, 0, 0.8886], ["Cl", "4i", 0.2032, 0, 0.3724], ["Cl", "4i", 0.2735, 0, 0.892]], "relaxed_in": "r²SCAN+rVV10", "starting_structure": "a calculated one from the Materials Project", "slab": {"atoms": 80, "thickness_A": 12.7, "surface_cell": {"a": 13.13, "b": 13.6, "gamma": 62.9}}}, "values": {"surface_energy_J_per_m2": 0.91, "work_function_eV": 3.41, "tensile_surface_stress_averaged_over_directions_N_per_m": 0.8, "outer_atoms_move_out_from_slab_middle_A": {"Cl": -0.06}}, "ground_state": {"method": "r²SCAN+rVV10", "program": "dft", "energy_above_hull_meV_per_atom": 0, "magnetic_order": "none"}, "notes_on_the_results": {"notes": ["Relaxing moves Cl atoms by up to 1.2 Å, so the values are of a face that has rearranged, and may no longer end as it was cut.", "Another cut of this face gives 0.92 J/m²."]}, "run_times": {"this_property": ["The learned potential PET-OMat, first guess at the structure, which DFT may not use (16 atoms): 13 s on 4 vCPUs (AMD EPYC).", "The learned potential PET-OMat, screening and relaxations of candidate slabs, 3 runs (at most 112 atoms): from 31 s (1 face) to 4.3 min (16 faces) on 16 vCPUs (AMD EPYC), summing to 5.8 min.", "r²SCAN+rVV10 relaxation in a fixed cell, 4 runs (cell with vacuum): from 29 s (16 atoms, 36 k-points, 5 steps) to 3.5 min (80 atoms, 9 k-points, 8 steps) on 16 vCPUs (Intel Xeon), summing to 8.4 min.", "r²SCAN+rVV10 single point, 7 runs: from 42 s (16 atoms, 78 k-points, cell with vacuum) to 6.8 min (80 atoms, 20 k-points, cell with vacuum) on 16 vCPUs (Intel Xeon), summing to 16 min.", "r²SCAN+rVV10 single point with band energies (16 atoms, 78 k-points, bands at 24 k-points, cell with vacuum): 50 s on 16 vCPUs (Intel Xeon).", "Together these used 8.3 vCPU-hours.", "These runs were for 4 cuts of its faces together."]}}